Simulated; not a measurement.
{"material": "amorphous Tm₀.₉Ba₀.₁O₁.₄₅ on 4H-SiC", "family": "amorphous insulators on GaN and silicon carbide", "design": {"channel": "4H-SiC", "host": "Tm", "guest": "Ba", "share": 0.1, "nitrogen": 0}, "what": "one cell of amorphous Tm₀.₉Ba₀.₁O₁.₄₅", "formula": "Ba4Tm36O58", "method": "Quenched from the melt with the learned potential PET-MAD, which also gave the vibrations, and relaxed with its cell in r²SCAN (our DFT code). The gap with vibrations is from one snapshot, so its difference from the gap at rest is noisy. A gap is at Γ. It passes over one filled level for every 20 anions, and up to as many empty ones that are spread over fewer than ten atoms. The optical permittivity is from r²SCAN in VASP.", "check_against_measurements": {"summary": "Barriers for holes were compared with 18 photoemission values from three groups, mostly of simple oxides on GaN. A change of insulator within one group's values was 0.63 eV off, against 1.03 eV for predicting no change, but among the metal oxides alone it was hardly better than predicting no change. Barriers for electrons failed the same check (1.6 eV off, no better than no change), and oxynitrides, the interface's own dipole and the other properties are unchecked.", "properties": {"barrier for holes": {"bar": "missed, with an error in a change of 0.63 eV, where 0.5 was allowed and predicting no change gives 1.03", "least_change_taken_as_resolved": "0.65 eV"}}, "failed": {"barrier for electrons": "an error in a change of 1.63 eV, against a bar of 0.50 and 1.60 for predicting no change"}}, "known_limit": "Against 12 measured cases on GaN and SiC, ten of this method's conduction edges were within about 0.8 eV, as often high as low. MgO's was about 3 eV too low, and that of an oxide of Al and Ti 1.5 eV too high. So a change in the barrier for electrons between insulators was no better than predicting none. Where our DFT code holds a lanthanide's 4f shell in the core, it uses pslibrary's PAW files with an added f projector. That projector was set by agreement with VASP, so a repeat in VASP isn't wholly independent.", "caveats": ["The learned potential treated Tm as Lu. DFT has Tm with its 4f shell in the core, so the edges leave out any 4f levels.", "By our own rule, a cell is partly crystallised if its cations' strongest Bragg peak is over half a perfect crystal's. Glassy ones have 0.15 to 0.4 of it, and some lie between.", "The hybrid's gaps of these glasses can miss those of real films by about 2 eV either way. Silica's is 9.9 eV against a measured 8.9 (Afanas'ev and Stesmans, 2000), and MgO's barriers on GaN are 2.3 eV for holes and 0.1 for electrons, against a measured 1.2 and 2.8 (Supardan and colleagues, 2019)."], "quench_ps": 14.4, "partly_crystallised": false, "density_g_cm3": 8.459, "optical_permittivity_zz": 3.661, "gap_ev": {"r2scan": 3.819, "hse06": 4.798, "dielectric_dependent_pbe0": 5.741, "dielectric_dependent_pbe0_with_vibrations": 5.527}, "cations": {"Ba": {"anions_around": 5.75, "median_bond_angstrom": 2.709}, "Tm": {"anions_around": 6.083, "median_bond_angstrom": 2.229}}, "largest_force_left_ev_angstrom": 0.012, "structure_from_learned_potential": {"lattice_angstrom": [[11.383, 0.0, 0.0], [0.0, 11.383, 0.0], [0.0, 0.0, 11.383]], "sites_fractional": [["O", 0.3266, 0.4289, 0.6893], ["Tm", 0.8958, 0.2751, 0.6518], ["Tm", 0.4045, 0.5806, 0.8846], ["O", 0.4157, 0.9291, 0.2936], ["Tm", 0.9219, 0.3307, 0.956], ["Tm", 0.2543, 0.9983, 0.2301], ["O", 0.3176, 0.342, 0.4615], ["O", 0.1833, 0.5854, 0.5248], ["Tm", 0.465, 0.2945, 0.5909], ["O", 0.2544, 0.4448, 0.1961], ["O", 0.0904, 0.4137, 0.3914], ["O", 0.2984, 0.879, 0.5539], ["O", 0.5509, 0.4743, 0.5411], ["O", 0.9485, 0.4064, 0.1353], ["Tm", 0.5966, 0.3497, 0.8583], ["Tm", 0.9374, 0.067, 0.1667], ["O", 0.3478, 0.1615, 0.2149], ["O", 0.4267, 0.3841, 0.9292], ["O", 0.4406, 0.6997, 0.5716], ["Tm", 0.2648, 0.3499, 0.8505], ["Tm", 0.1021, 0.121, 0.8687], ["Tm", 0.628, 0.8415, 0.8664], ["O", 0.9429, 0.175, 0.8126], ["O", 0.7677, 0.2535, 0.2794], ["O", 0.7368, 0.4251, 0.9992], ["Tm", 0.7918, 0.5422, 0.8323], ["O", 0.8272, 0.5184, 0.3667], ["O", 0.3624, 0.5897, 0.3575], ["O", 0.8627, 0.034, 0.3526], ["Tm", 0.0401, 0.0746, 0.4177], ["O", 0.1195, 0.2856, 0.9637], ["Tm", 0.9295, 0.3525, 0.315], ["O", 0.2248, 0.9808, 0.7979], ["Tm", 0.1843, 0.8569, 0.9296], ["O", 0.495, 0.9635, 0.7887], ["O", 0.6075, 0.01, 0.4434], ["O", 0.9639, 0.7398, 0.4235], ["Tm", 0.5852, 0.0325, 0.6386], ["Ba", 0.7919, 0.5864, 0.1428], ["O", 0.0752, 0.9675, 0.2552], ["Tm", 0.1305, 0.7825, 0.529], ["Tm", 0.9294, 0.5753, 0.534], ["Tm", 0.8936, 0.8451, 0.9742], ["O", 0.04, 0.988, 0.995], ["Tm", 0.7625, 0.134, 0.858], ["Tm", 0.367, 0.5325, 0.5352], ["O", 0.7897, 0.3382, 0.801], ["Tm", 0.0261, 0.7902, 0.2585], ["O", 0.2619, 0.7232, 0.8124], ["O", 0.5364, 0.715, 0.2717], ["Tm", 0.1787, 0.5705, 0.3301], ["Tm", 0.7405, 0.1491, 0.4391], ["O", 0.2042, 0.7715, 0.3456], ["O", 0.0169, 0.704, 0.6551], ["O", 0.9692, 0.5114, 0.9111], ["O", 0.0693, 0.9586, 0.5611], ["Tm", 0.2249, 0.2806, 0.3004], ["Tm", 0.458, 0.8136, 0.1303], ["O", 0.0061, 0.4423, 0.6595], ["Tm", 0.689, 0.291, 0.1181], ["O", 0.8125, 0.3204, 0.4931], ["O", 0.8416, 0.1769, 0.0397], ["Tm", 0.6678, 0.4128, 0.4032], ["O", 0.4163, 0.108, 0.5714], ["Ba", 0.4335, 0.0848, 0.9665], ["O", 0.7881, 0.6056, 0.6486], ["Tm", 0.4475, 0.101, 0.3851], ["Tm", 0.1548, 0.3645, 0.5721], ["Tm", 0.1097, 0.4855, 0.0664], ["Ba", 0.8723, 0.8799, 0.6571], ["Tm", 0.234, 0.0582, 0.6079], ["Tm", 0.3897, 0.7775, 0.4038], ["O", 0.0355, 0.7508, 0.9102], ["O", 0.0712, 0.6282, 0.1804], ["O", 0.298, 0.9038, 0.0715], ["O", 0.7676, 0.107, 0.6344], ["Tm", 0.0915, 0.6117, 0.7974], ["O", 0.4249, 0.6425, 0.056], ["O", 0.6005, 0.5238, 0.7988], ["Tm", 0.4431, 0.5315, 0.2027], ["O", 0.0453, 0.2013, 0.262], ["O", 0.5713, 0.906, 0.0305], ["O", 0.0447, 0.2139, 0.5429], ["O", 0.2348, 0.0962, 0.4073], ["Ba", 0.7199, 0.8443, 0.3442], ["O", 0.7669, 0.7092, 0.925], ["O", 0.8741, 0.8513, 0.1589], ["O", 0.6189, 0.1969, 0.9739], ["O", 0.2084, 0.2153, 0.727], ["Tm", 0.3811, 0.8286, 0.7146], ["O", 0.5979, 0.4322, 0.2233], ["O", 0.2171, 0.5167, 0.9116], ["Tm", 0.6038, 0.645, 0.6529], ["O", 0.5678, 0.2461, 0.4365], ["O", 0.6509, 0.8403, 0.6528], ["O", 0.7875, 0.9521, 0.8624], ["O", 0.5023, 0.7186, 0.8052], ["O", 0.5654, 0.2173, 0.7297]]}, "structure_after_r2scan": {"lattice_angstrom": [[11.515, 0.039, 0.177], [0.039, 11.443, -0.243], [0.177, -0.243, 11.27]], "sites_fractional": [["O", 0.3296, 0.431, 0.6924], ["Tm", 0.8876, 0.2763, 0.6444], ["Tm", 0.4011, 0.5824, 0.8821], ["O", 0.4151, 0.9238, 0.2923], ["Tm", 0.9214, 0.3354, 0.9458], ["Tm", 0.2541, 0.9937, 0.2325], ["O", 0.3141, 0.3427, 0.4612], ["O", 0.1803, 0.5892, 0.533], ["Tm", 0.461, 0.2987, 0.591], ["O", 0.2492, 0.4394, 0.1958], ["O", 0.0863, 0.4188, 0.3967], ["O", 0.2995, 0.8775, 0.5574], ["O", 0.5445, 0.4764, 0.5455], ["O", 0.9461, 0.3988, 0.1359], ["Tm", 0.5975, 0.3529, 0.8644], ["Tm", 0.9352, 0.083, 0.1713], ["O", 0.3502, 0.1558, 0.2126], ["O", 0.4258, 0.3915, 0.9353], ["O", 0.4404, 0.7006, 0.5711], ["Tm", 0.2701, 0.3478, 0.8516], ["Tm", 0.0977, 0.1228, 0.8623], ["Tm", 0.6316, 0.845, 0.8623], ["O", 0.9441, 0.1776, 0.7981], ["O", 0.7971, 0.2165, 0.2609], ["O", 0.7378, 0.4257, 0.0014], ["Tm", 0.7906, 0.5442, 0.8278], ["O", 0.8283, 0.5156, 0.3701], ["O", 0.361, 0.5875, 0.3568], ["O", 0.8703, 0.019, 0.3651], ["Tm", 0.043, 0.0709, 0.4203], ["O", 0.1175, 0.2888, 0.959], ["Tm", 0.9321, 0.3496, 0.3199], ["O", 0.2299, 0.9837, 0.7992], ["Tm", 0.1812, 0.8641, 0.9347], ["O", 0.4984, 0.9679, 0.79], ["O", 0.6058, 0.0093, 0.4369], ["O", 0.9681, 0.7402, 0.4338], ["Tm", 0.5809, 0.0383, 0.6373], ["Ba", 0.81, 0.5854, 0.1445], ["O", 0.0741, 0.9668, 0.2445], ["Tm", 0.1294, 0.7837, 0.5402], ["Tm", 0.9334, 0.5772, 0.5364], ["Tm", 0.8916, 0.8445, 0.9757], ["O", 0.0351, 0.9927, 0.9891], ["Tm", 0.7685, 0.131, 0.8558], ["Tm", 0.3611, 0.5357, 0.5376], ["O", 0.7873, 0.3401, 0.7983], ["Tm", 0.0223, 0.7912, 0.2628], ["O", 0.2585, 0.7247, 0.8117], ["O", 0.5355, 0.7075, 0.2645], ["Tm", 0.1775, 0.5706, 0.3319], ["Tm", 0.7401, 0.143, 0.4309], ["O", 0.2024, 0.7719, 0.35], ["O", 0.0098, 0.7107, 0.669], ["O", 0.9638, 0.5159, 0.9167], ["O", 0.0741, 0.9652, 0.5674], ["Tm", 0.2268, 0.281, 0.2993], ["Tm", 0.4608, 0.8126, 0.1258], ["O", 0.9979, 0.4462, 0.6618], ["Tm", 0.7034, 0.2888, 0.1191], ["O", 0.8074, 0.3153, 0.4824], ["O", 0.8492, 0.1786, 0.0259], ["Tm", 0.6665, 0.4177, 0.4111], ["O", 0.4185, 0.111, 0.5667], ["Ba", 0.4361, 0.0902, 0.9752], ["O", 0.7827, 0.5998, 0.644], ["Tm", 0.4498, 0.1009, 0.3793], ["Tm", 0.1499, 0.3642, 0.5765], ["Tm", 0.1094, 0.4781, 0.0689], ["Ba", 0.8657, 0.8867, 0.6393], ["Tm", 0.2401, 0.0575, 0.6061], ["Tm", 0.3868, 0.7758, 0.4039], ["O", 0.0412, 0.7474, 0.9346], ["O", 0.0673, 0.622, 0.1891], ["O", 0.3042, 0.9028, 0.0674], ["O", 0.7623, 0.1106, 0.6309], ["Tm", 0.0888, 0.6142, 0.805], ["O", 0.4209, 0.64, 0.0572], ["O", 0.5998, 0.5254, 0.8023], ["Tm", 0.4538, 0.5322, 0.2002], ["O", 0.0531, 0.1999, 0.2637], ["O", 0.5731, 0.9118, 0.0311], ["O", 0.0385, 0.2231, 0.533], ["O", 0.2364, 0.0926, 0.4088], ["Ba", 0.7139, 0.8342, 0.3486], ["O", 0.7658, 0.7137, 0.9176], ["O", 0.8684, 0.8322, 0.1624], ["O", 0.6232, 0.2, 0.976], ["O", 0.2049, 0.2188, 0.7194], ["Tm", 0.3806, 0.8321, 0.7197], ["O", 0.606, 0.4274, 0.2312], ["O", 0.214, 0.5153, 0.9106], ["Tm", 0.6006, 0.6438, 0.6533], ["O", 0.5708, 0.2475, 0.4291], ["O", 0.6487, 0.8388, 0.6442], ["O", 0.7909, 0.9503, 0.8562], ["O", 0.5, 0.7234, 0.8083], ["O", 0.5549, 0.2235, 0.7288]]}, "run_times": ["r²SCAN and HSE06 on the channel's crystal in our DFT code (8 atoms): 8 s on 16 vCPUs (Intel Xeon).", "melt, quench and vibrations of the glass with PET-MAD, 6 runs (98 atoms): 1,372 to 1,481 s each on 4 vCPUs (AMD EPYC).", "r²SCAN relaxation of the glass in our DFT code, 6 runs (98 atoms): 196 to 450 s each on 16 vCPUs (AMD EPYC).", "levels of the glass in our DFT code, once with HSE06 and twice with dielectric-dependent PBE0, 6 runs (98 atoms): 214 to 361 s each on 16 vCPUs (AMD EPYC).", "melt and quench of the insulator on the channel with PET-MAD, 10 runs (273 atoms): 644 to 1,509 s each on 16 vCPUs (AMD EPYC, Intel Xeon).", "r²SCAN relaxation of the stack in our DFT code, 10 runs (369 atoms): 241 to 536 s each on 16 vCPUs (AMD EPYC)."]}